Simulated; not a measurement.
{"formula": "TiVGaC", "space_group": "P-6m2", "property": "Bader charges", "method": {"name": "r²SCAN, with Bader's analysis of the density", "program": "our DFT code", "known_error": "In our tests on over 100 crystals, our DFT code's and VASP's mean charges of an element differed by 0.01 e in the median, and by about 0.3 e at most, in perchlorates, where our DFT code's match a calculation with all the electrons."}, "notes": ["Sites are numbered by element in the order of the structure's list, and are given only where an element's atoms differ by 0.05 e or more.", "A Bader charge is not an oxidation state: in a salt it's usually smaller, and in an alloy it also counts how the atoms share the space.", "Our own script averages the atoms' charges, and gives any maximum of the density on a bond between two like atoms of a non-metal or metalloid to those atoms.", "Electrons between the atoms, as in an electride, count as an atom's unless the density has a maximum there."], "structure": {"cell": {"a": 2.975, "c": 13.131}, "sites": [["Ti", "2g", 0, 0, 0.3321], ["V", "2h", "1/3", "2/3", 0.1586], ["Ga", "1a", 0, 0, 0], ["Ga", "1d", "1/3", "2/3", 0.5], ["C", "2i", "2/3", "1/3", 0.2417]], "relaxed_in": "r²SCAN", "starting_structure": "a calculated one from the Open Quantum Materials Database"}, "values": {"mean_charges_e": {"Ti": 1.47, "V": 1.24, "Ga": -0.8, "C": -1.91}, "charges_of_unlike_sites_e": {"Ga1": -0.66, "Ga2": -0.95}, "mean_basin_volumes_Å3": {"Ti": 9.4, "V": 9.7, "Ga": 19.6, "C": 11.6}}, "ground_state": {"method": "r²SCAN", "program": "our DFT code", "energy_above_hull_meV_per_atom": 5, "magnetic_order": "none"}, "run_times": {"this_property": ["Our DFT code, r²SCAN single point with Bader charges (8 atoms, 1,156 k-points): 29 s on 4 vCPUs (AMD EPYC)."]}}